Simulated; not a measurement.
{"formula": "(NH4)2S", "space_group": "Fm-3m", "property": "effective masses", "method": {"name": "r²SCAN+rVV10 without spin–orbit coupling or phonons, as the bare bands' conductivity masses, averaged over each edge's carriers at 300 K", "program": "The DFT code and BoltzTraP2 26.3.1"}, "notes": ["The distance to the next band is the least at one k-point, among the states within 0.1 eV of the edge.", "The remaining notes are on the crystal's structure and ground state.", "In a crystal of molecules, the gap in r²SCAN+rVV10 was typically 35 to 45% narrower than by G₀W₀ in our tests."], "caution": "Some of these results are doubtful; see the notes after them.", "structure": {"cell": {"a": 7.512}, "sites": [["N", "8c", 0.25, 0.25, 0.25], ["H", "32f", 0.1694, 0.1694, 0.1694], ["S", "4a", 0, 0, 0]], "relaxed_in": "r²SCAN+rVV10", "starting_structure": "a calculated one from the Open Quantum Materials Database"}, "values": {"electron_mass_mₑ": 0.41, "electron_density_of_states_mass_mₑ": 0.4, "effective_density_of_conduction_states_at_300_K_per_cm3": 6.4e+18, "conduction_bottom_at": "Γ", "distance_to_the_next_conduction_band_eV": 3.79, "hole_mass_mₑ": 3.9, "hole_density_of_states_mass_mₑ": 16, "effective_density_of_valence_states_at_300_K_per_cm3": 1.5e+21, "valence_top_at": "X", "distance_to_the_next_valence_band_eV": 0.0}, "ground_state": {"method": "r²SCAN+rVV10", "program": "dft", "energy_above_hull_meV_per_atom": 0, "magnetic_order": "none"}, "notes_on_the_results": {"notes": ["Two bands meet at the valence top, to within 5 meV.", "The remaining notes are on the crystal's structure and ground state.", "The crystal's relaxation began in space group I4/mmm with 11 atoms in the primitive cell, and ended within 0.03 Å of the higher symmetry of space group Fm-3m."], "on_the_method": {"known_error": "We have no test on crystals of molecules or on bands as narrow as its holes', whose masses depend strongly on the functional, and whose real carriers often hop as small polarons."}}, "run_times": {"this_property": ["r²SCAN+rVV10 single point with band energies, 3 runs (11 atoms, 5×5×5 k-mesh): from 4 s (bands at 29 k-points) to 8 s (bands at 78 k-points) on 4 vCPUs (Intel Xeon), summing to 16 s.", "r²SCAN+rVV10 single point with band energies, 3 runs (11 atoms, 5×5×5 k-mesh): from 4 s (bands at 143 k-points) to 7 s (bands at 320 k-points) on 16 vCPUs (Intel Xeon), summing to 17 s.", "BoltzTraP2, band interpolation and Boltzmann transport (11 atoms, 4 bands, 220 irreducible k-points): 14 s on 4 vCPUs (AMD EPYC).", "Together these used 6.5 vCPU-minutes."]}}